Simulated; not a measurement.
{"formula": "NaSrNb2O6F", "space_group": "I-4m2", "property": "electric field gradients and quadrupole couplings", "method": {"name": "r²SCAN", "program": "dft", "known_error": "In our tests on 74 crystals, 83 quadrupole couplings of various elements lay typically 10% from the measured ones, and within 25% four times in five, though small ones can be far off."}, "notes": ["The gradients are for atoms at rest. Vzz is the tensor's principal value of largest size. A coupling is the size of eQVzz/h, for the isotope's tabulated quadrupole moment Q (Stone, IAEA, INDC(NDS)-0833, 2021). A site's number counts its element's sites in the structure's order.", "The remaining notes are on the crystal's structure and ground state.", "The gap in r²SCAN is typically 20 to 30% too narrow, by our tests."], "structure": {"cell": {"a": 3.845, "c": 21.86}, "sites": [["Na", "2a", 0, 0, 0], ["Sr", "2c", 0, 0.5, 0.25], ["Nb", "4f", 0, 0.5, 0.6401], ["O", "4e", 0, 0, 0.1627], ["O", "4e", 0, 0, 0.3363], ["O", "4f", 0, 0.5, 0.5593], ["F", "2d", 0, 0.5, 0.75]], "relaxed_in": "r²SCAN", "starting_structure": "a calculated one from the Alexandria database"}, "values": {"sites": {"Na": {"Vzz_1e21_V_per_m2": 0.3, "asymmetry": 0.0, "Vzz_axis": "along c", "isotope": "23Na", "quadrupole_coupling_size_MHz": 0.761, "highest_NQR_line_MHz": 0.381}, "Sr": {"Vzz_1e21_V_per_m2": -2.73, "asymmetry": 0.0, "isotope": "87Sr", "quadrupole_coupling_size_MHz": 20.1, "highest_NQR_line_MHz": 3.35}, "Nb": {"Vzz_1e21_V_per_m2": 5.79, "asymmetry": 0.01, "isotope": "93Nb", "quadrupole_coupling_size_MHz": 44.8, "highest_NQR_line_MHz": 7.46}, "O1": {"Vzz_1e21_V_per_m2": 3.35, "asymmetry": 0.04, "isotope": "17O", "quadrupole_coupling_size_MHz": 2.07, "highest_NQR_line_MHz": 0.621}, "O2": {"Vzz_1e21_V_per_m2": 3.59, "asymmetry": 0.17, "isotope": "17O", "quadrupole_coupling_size_MHz": 2.22, "highest_NQR_line_MHz": 0.663}, "O3": {"Vzz_1e21_V_per_m2": -1.98, "asymmetry": 0.28, "isotope": "17O", "quadrupole_coupling_size_MHz": 1.23, "highest_NQR_line_MHz": 0.362}, "F": {"Vzz_1e21_V_per_m2": 3.22, "asymmetry": 0.0}}}, "ground_state": {"method": "r²SCAN", "program": "dft", "energy_above_hull_meV_per_atom": 16, "magnetic_order": "none"}, "run_times": {"this_property": ["r²SCAN single point with electric field gradients (11 atoms, 256 k-points): 23 s on 4 vCPUs (Intel Xeon)."]}}